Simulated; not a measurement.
{"material": "P4/mmm TaRu(110) on Pnma PdGe(101)", "family": "joints between two conductors", "design": {"substrate": "PdGe", "film": "TaRu", "fit": 1}, "method": "One abrupt interface between two stoichiometric slabs in vacuum, at 0 K, with the film strained to the substrate. Indices are on the axes of each space group's standard setting. Each crystal was relaxed beforehand in r²SCAN+rVV10 in VASP. The learned potential PET-MAD ranked its faces and endings, and with D3 chose the arrangement, and but for magnetic metals and some other magnets set the film's thinning and inner displacements and each slab's far face, which DFT holds as they are. r²SCAN+rVV10 in our DFT code (PAW, 480 eV, dipole correction) relaxed up to 6 Å on each side of the interface, and the same atoms of each slab alone, for up to three pairs of endings. The values are those of the pair with the highest work of separation less the cost of its two cuts, which is the potential's less what the bare slabs gain in DFT.", "check_against_measurements": {"summary": "The works were compared with published values for 30 pairs. The 6 pairs of solid elements, whose values rest on estimated surface energies, were 0.27 J/m² off (root mean square), but the 24 of a metal on a carbide, nitride or boride, mostly measured as liquid drops and then raised by 28% (the median by which the solid metals' calculated surface energies exceed their liquids' measured surface tensions), were 1.3 J/m² too high on average, and their differences hardly beat predicting none (1.15 against 1.26 J/m²). The work functions of 41 faces, nearly all of elements, were 0.31 eV off, and 0.11 eV too low on average. Works between other compounds, and the distance, are unchecked. About a fifth of the library was added after this comparison: most of its magnets, ordered alloys and semimetals, every crystal of over 24 atoms, and those with Pr, Nd or a noble gas.", "properties": {"work of separation": {"bar": "missed, with an error in a change of 1.18 J/m², against a bar of 0.45 and 1.44 for predicting no change", "least_change_taken_as_resolved": "1.45 J/m²"}, "contact potential": {"bar": "missed, with an error in a change of 0.41 eV, against a bar of 0.30 and 0.82 for predicting no change", "least_change_taken_as_resolved": "0.45 eV"}}}, "warnings": ["Nothing tests how far the two crystals would react in time, or whether this interface could be grown. Other faces, endings or oxygen contents can give very different values."], "substrate": {"formula": "PdGe", "space_group": "Pnma", "lattice_lengths_A": [5.766, 3.518, 6.301], "face": "(101)", "cells_in_the_ending": 1, "outer_planes_before_relaxing": "Ge, Pd₂Ge at 0.8 Å, Pd₂Ge at 2.5 Å", "on_the_relaxed_bare_face": "each element's outermost atom lies at a depth of 0.0 Å for Ge and 0.8 Å for Pd", "bare_work_function_eV": 4.87}, "film": {"formula": "TaRu", "space_group": "P4/mmm", "lattice_lengths_A": [3.042, 3.042, 3.378], "face": "(110)", "cells_in_the_ending": 1, "outer_planes_before_relaxing": "TaRu, TaRu at 2.2 Å", "on_the_relaxed_bare_face": "each element's outermost atom lies at a depth of 0.0 Å for Ta and 0.1 Å for Ru", "note": "The lattice lengths are the unstrained crystal's, and the bare levels the strained film's.", "bare_work_function_eV": 4.7}, "fit": "2 cells of TaRu(110) on 1 of PdGe(101), with [001] along [010], in 30.1 Å² and 48 atoms; the film is strained by +4.2% and −0.7% in the plane and −2.7% along its normal", "values": {"work_of_separation_J_per_m2": 3.87, "shortest_distance_across_A": 2.46, "contact_potential_eV": -0.18}, "standard_errors": {}, "definitions": {"work_of_separation_J_per_m2": "The energy to part the interface into two relaxed slabs, with the film still strained.", "shortest_distance_across_A": "The shortest distance between an atom of the substrate and one of the film.", "contact_potential_eV": "The film's work function less the substrate's, on the bare faces that join."}, "search": ["the learned potential PET-MAD, with D3's dispersion, relaxed 32 placings of 2 pairs of endings, and has a work of separation of 4.17 J/m² for this one", "PdGe ends, before relaxing and in one cell of its face, in Ge, Pd₂Ge at 0.8 Å, Pd₂Ge at 2.5 Å", "TaRu ends, before relaxing and in one cell of its face, in TaRu, TaRu at 2.2 Å"], "other_endings": ["in the same DFT with PdGe ending in Pd₂Ge, Ge at 0.9 Å, Ge at 1.8 Å, Pd₂Ge at 2.6 Å, which ranks 0.22 J/m² behind: contact potential −0.02 eV and work of separation 3.71 J/m², with a bare work function of 4.72 eV for PdGe and Ru–Pd nearest across (its joined cell's furthest atom, of Ta, moved 0.36 Å)"], "bonding": "shortest distance across 2.46 Å (Ru–Ge, the film's atom first); contacts within 1.17 times their covalent radii and 0.7 Å of both atoms' shortest: Ru–Ge 6.7 per nm² at 2.46–2.50 Å, Ta–Ge 13.3 per nm² at 2.70–2.92 Å, Ru–Pd 10.0 per nm² at 2.74–3.09 Å, Ta–Pd 10.0 per nm² at 2.90–3.12 Å", "structure": {"cell_A": [[3.518, 0.0, 0.0], [0.0, 8.541, 0.0], [0.0, 0.0, 38.4]], "symbols": "Ge Ge Pd Pd Pd Pd Ge Ge Ge Ge Pd Pd Pd Pd Ge Ge Ge Ge Pd Pd Pd Pd Ge Ge Ta Ru Ta Ru Ta Ru Ta Ru Ta Ru Ta Ru Ta Ru Ta Ru Ta Ru Ta Ru Ta Ru Ta Ru", "substrate_atoms": 24, "positions_from_the_learned_potential_A": [[0.87, 4.5, 7.26], [0.88, 0.86, 7.78], [2.64, 2.71, 8.05], [0.88, 6.88, 8.19], [2.63, 0.21, 9.65], [0.88, 4.38, 9.73], [2.64, 6.24, 9.81], [2.64, 2.65, 10.49], [0.88, 0.51, 11.43], [0.88, 5.48, 12.09], [2.64, 7.29, 12.27], [0.88, 2.99, 12.3], [2.64, 4.81, 13.89], [0.88, 0.49, 13.93], [2.64, 2.3, 14.06], [2.64, 7.29, 14.76], [0.88, 5.17, 15.71], [0.88, 1.56, 16.32], [2.64, 3.4, 16.37], [0.88, 7.62, 16.57], [2.64, 0.98, 18.06], [0.88, 5.25, 18.27], [2.64, 7.1, 18.4], [2.64, 3.42, 18.81], [0.88, 1.79, 31.14], [2.65, 8.19, 31.01], [0.88, 3.92, 29.06], [2.63, 1.79, 28.96], [0.88, 1.79, 26.91], [2.63, 3.92, 26.89], [0.88, 3.94, 24.78], [2.63, 1.78, 24.82], [0.87, 1.7, 22.69], [2.63, 3.93, 22.77], [0.88, 3.93, 20.76], [2.64, 1.79, 20.74], [0.88, 6.06, 31.14], [2.65, 3.92, 31.01], [0.88, 8.19, 29.06], [2.63, 6.06, 28.96], [0.88, 6.06, 26.91], [2.63, 8.19, 26.89], [0.88, 8.18, 24.82], [2.63, 6.07, 24.8], [0.87, 6.17, 22.63], [2.63, 8.17, 22.66], [0.88, 8.31, 20.3], [2.64, 6.06, 20.67]], "relaxed_positions_A": [[0.87, 4.5, 7.26], [0.88, 0.86, 7.78], [2.64, 2.71, 8.05], [0.88, 6.88, 8.19], [2.63, 0.21, 9.65], [0.88, 4.38, 9.73], [2.64, 6.24, 9.81], [2.64, 2.65, 10.49], [0.88, 0.51, 11.43], [0.88, 5.48, 12.09], [2.64, 7.29, 12.27], [0.88, 2.99, 12.3], [2.64, 4.81, 13.89], [0.88, 0.48, 13.92], [2.64, 2.31, 14.08], [2.64, 7.3, 14.76], [0.88, 5.18, 15.7], [0.88, 1.57, 16.33], [2.64, 3.4, 16.41], [0.88, 7.62, 16.58], [2.64, 0.96, 18.09], [0.88, 5.21, 18.23], [2.64, 7.08, 18.38], [2.64, 3.46, 18.85], [0.88, 1.8, 31.18], [2.65, 8.2, 31.05], [0.88, 3.93, 29.1], [2.63, 1.8, 29.0], [0.88, 1.8, 26.95], [2.63, 3.93, 26.93], [0.88, 3.95, 24.81], [2.63, 1.79, 24.83], [0.88, 1.7, 22.75], [2.63, 3.94, 22.79], [0.88, 3.94, 20.84], [2.64, 1.78, 20.7], [0.88, 6.07, 31.18], [2.65, 3.93, 31.05], [0.88, 8.2, 29.1], [2.63, 6.07, 29.0], [0.88, 6.07, 26.95], [2.63, 8.2, 26.93], [0.88, 8.2, 24.84], [2.63, 6.07, 24.82], [0.88, 6.18, 22.7], [2.63, 8.18, 22.64], [0.88, 8.3, 20.37], [2.64, 6.06, 20.63]], "largest_force_eV_per_A": 0.06}, "run_times": ["structure search with the learned potential PET-MAD and D3 (48 atoms): 133 s on 16 vCPUs (AMD EPYC).", "r²SCAN+rVV10 relaxation of a slab in our DFT code, 5 runs (24 to 48 atoms): 49 to 156 s each on 16 vCPUs (AMD EPYC, Intel Xeon).", "r²SCAN+rVV10 single point of a slab in our DFT code, 5 runs (24 to 48 atoms): 36 to 83 s each on 16 vCPUs (AMD EPYC, Intel Xeon)."]}